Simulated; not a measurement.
{"formula": "La2YSbO7", "space_group": "Imma", "property": "electric field gradients and quadrupole couplings", "method": {"name": "r²SCAN", "program": "dft", "known_error": "In our tests on 74 crystals, 83 quadrupole couplings of various elements lay typically 10% from the measured ones, and within 25% four times in five, though small ones can be far off."}, "notes": ["The gradients are for atoms at rest. Vzz is the tensor's principal value of largest size. A coupling is the size of eQVzz/h, for the isotope's tabulated quadrupole moment Q (Stone, IAEA, INDC(NDS)-0833, 2021). A site's number counts its element's sites in the structure's order.", "Spin–orbit coupling is left out, which can move the gradients at and beside Sb. In our tests it moved some heavy elements' by next to nothing, and Bi's in Bi₂Se₃ by over half.", "The remaining notes are on the crystal's structure and ground state.", "The gap in r²SCAN is typically 20 to 30% too narrow, by our tests."], "caution": "Some of these results are doubtful; see the notes after them.", "structure": {"cell": {"a": 7.644, "b": 7.741, "c": 10.881}, "sites": [["La", "4a", 0, 0, 0], ["La", "4c", 0.25, 0.25, 0.25], ["Y", "4d", 0.25, 0.25, 0.75], ["Sb", "4b", 0, 0, 0.5], ["O", "4e", 0, 0.25, 0.1296], ["O", "4e", 0, 0.25, 0.4436], ["O", "4e", 0, 0.25, 0.857], ["O", "16j", 0.1899, 0.0252, 0.6231]], "relaxed_in": "r²SCAN", "starting_structure": "a guess, made by putting other elements into another crystal's structure, and relaxing or resizing it with learned potentials"}, "values": {"sites": {"La1": {"Vzz_1e21_V_per_m2": -16.6, "asymmetry": 0.75, "isotope": "139La", "quadrupole_coupling_size_MHz": 82.9, "highest_NQR_line_MHz": 16.7}, "La2": {"Vzz_1e21_V_per_m2": -18.6, "asymmetry": 0.7, "isotope": "139La", "quadrupole_coupling_size_MHz": 92.9, "highest_NQR_line_MHz": 18.9}, "Y": {"Vzz_1e21_V_per_m2": 10.9, "asymmetry": 0.45}, "Sb": {"Vzz_1e21_V_per_m2": 10.9, "asymmetry": 0.33, "Vzz_axis": "along b", "isotope": "121Sb", "quadrupole_coupling_size_MHz": 143, "highest_NQR_line_MHz": 42.1}, "O1": {"Vzz_1e21_V_per_m2": 0.95, "asymmetry": 0.62, "isotope": "17O", "quadrupole_coupling_size_MHz": 0.589, "highest_NQR_line_MHz": 0.166}, "O2": {"Vzz_1e21_V_per_m2": 8.94, "asymmetry": 0.82, "isotope": "17O", "quadrupole_coupling_size_MHz": 5.53, "highest_NQR_line_MHz": 1.51}, "O3": {"Vzz_1e21_V_per_m2": -2.03, "asymmetry": 0.13, "isotope": "17O", "quadrupole_coupling_size_MHz": 1.26, "highest_NQR_line_MHz": 0.376}, "O4": {"Vzz_1e21_V_per_m2": 7.93, "asymmetry": 0.08, "isotope": "17O", "quadrupole_coupling_size_MHz": 4.91, "highest_NQR_line_MHz": 1.47}}}, "ground_state": {"method": "r²SCAN", "program": "dft", "energy_above_hull_meV_per_atom": 0, "magnetic_order": "none"}, "notes_on_the_results": {"notes": ["By Löwdin's projections, Sb's p orbital along the axis of Vzz holds 0.59 electrons, and the two across it 0.59 each on average. These counts move charge from anions to cations, so they compare only between sites with like neighbours, and to about 0.03 electron. In our tests an imbalance of under 0.2 electron followed the gradient poorly.", "Where the asymmetry is near 1, Vzz's sign and axis say little."]}, "run_times": {"this_property": ["r²SCAN single point with electric field gradients (22 atoms, 5×5×5 k-mesh): 23 s on 4 vCPUs (AMD EPYC).", "r²SCAN single point (22 atoms, 5×5×5 k-mesh): 33 s on 4 vCPUs (AMD EPYC).", "Together these used 3.7 vCPU-minutes."]}}